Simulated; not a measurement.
{"formula": "Sr3Pt2Sn7", "space_group": "Cmmm", "property": "Mössbauer parameters", "of": {"nucleus": "119Sn"}, "method": {"name": "r²SCAN", "program": "dft", "known_error": "In our tests its isomer shifts missed 27 measured ones by 0.12 mm/s on average, and its splittings were typically a quarter off, and too large for tin(II)."}, "notes": ["The parameters are for atoms at rest. Velocities are for the γ ray of 23.87 keV. The splitting has the sign of eQVzz, for the excited level's tabulated quadrupole moment Q of −132 mb (Stone, IAEA, INDC(NDS)-0833, 2021). A site's number counts its element's sites in the structure's order.", "The isomer shift is against CaSnO₃ or SnO₂, from the density at the nucleus by a straight line that is fitted to the measured shifts of 27 sites. How well it ranks similar crystals hasn't been tested.", "Spin–orbit coupling is left out, which can move the gradients at and beside Pt and Sn. In our tests it moved some heavy elements' by next to nothing, and Bi's in Bi₂Se₃ by over half."], "structure": {"cell": {"a": 4.723, "b": 28.755, "c": 4.771}, "sites": [["Sr", "2a", 0, 0, 0], ["Sr", "4j", 0, 0.3194, 0.5], ["Pt", "4i", 0, 0.1302, 0], ["Sn", "2c", 0.5, 0, 0.5], ["Sn", "4i", 0, 0.2211, 0], ["Sn", "4i", 0, 0.4148, 0], ["Sn", "4j", 0, 0.0852, 0.5]], "relaxed_in": "r²SCAN", "starting_structure": "a calculated one from the Alexandria database"}, "values": {"sites": {"Sn1": {"isomer_shift_mm_per_s": 2.58, "quadrupole_splitting_mm_per_s": -0.9, "Vzz_1e21_V_per_m2": 10.8, "asymmetry": 0.13, "Vzz_axis": "along b"}, "Sn2": {"isomer_shift_mm_per_s": 1.97, "quadrupole_splitting_mm_per_s": -1.02, "Vzz_1e21_V_per_m2": 12.2, "asymmetry": 0.26, "Vzz_axis": "along a"}, "Sn3": {"isomer_shift_mm_per_s": 2.22, "quadrupole_splitting_mm_per_s": -1.63, "Vzz_1e21_V_per_m2": 19.6, "asymmetry": 0.16, "Vzz_axis": "along c"}, "Sn4": {"isomer_shift_mm_per_s": 2.21, "quadrupole_splitting_mm_per_s": -1.48, "Vzz_1e21_V_per_m2": 17.5, "asymmetry": 0.35, "Vzz_axis": "along a"}}, "mean_isomer_shift_mm_per_s": 2.2}, "ground_state": {"method": "r²SCAN", "program": "dft", "energy_above_hull_meV_per_atom": 43, "magnetic_order": "none"}, "notes_on_the_results": {"notes": ["By Löwdin's projections, Sn2's valence shell holds 1.36 s and 2.85 p electrons, of which the p orbital along the axis of Vzz holds 0.82 electrons, and the two across it 1.01 each on average; Sn3's valence shell holds 1.46 s and 2.61 p electrons, of which the p orbital along the axis of Vzz holds 0.73 electrons, and the two across it 0.94 each on average; Sn4's valence shell holds 1.45 s and 2.60 p electrons, of which the p orbital along the axis of Vzz holds 0.75 electrons, and the two across it 0.93 each on average. These counts move charge from anions to cations, so they compare only between sites with like neighbours, and to about 0.03 electron. In our tests such counts followed large changes of a gradient, but not always those of about 10%. In a few test crystals an s electron was worth about +3.6 mm/s of shift, and a p electron −0.4."]}, "run_times": {"this_property": ["r²SCAN single point with electric field gradients, 2 runs (12 atoms): 12 s (432 k-points) and 19 s (630 k-points) on 16 vCPUs (AMD EPYC).", "r²SCAN single point (12 atoms, 432 k-points): 21 s on 16 vCPUs (AMD EPYC).", "Together these used 14 vCPU-minutes."]}}